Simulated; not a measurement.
{"formula": "Sr7H12At2", "space_group": "P-6", "property": "band gap", "method": {"name": "HSE06, without phonons or spin–orbit coupling, but for the values that name the coupling", "program": "dft", "known_error": "We have no test against measurement on compounds of At, and in our tests on ten ionic halides to which it gave 4 to 6 eV, HSE06 was 1.1 to 2.6 eV narrower than the measured band gap."}, "notes": ["HSE06's band edges were sought on its k-mesh, at points where the ground state's bands lie at or near their edges, and where its own levels pointed to a narrower gap. So a place that symmetry doesn't fix is usually taken from those bands, and is only rough.", "The change that spin–orbit coupling makes to the gap is from HSE06 made self-consistent with it.", "Coordinates of k are in the reciprocal axes of the conventional cell.", "The remaining notes are on the crystal's structure and ground state.", "Nearly all the compounds of At from which the hull is built are copies of like elements' compounds, so a missing competing phase is likelier than usual.", "Spin–orbit coupling, left out unless a result names it, is strong in At. In our r²SCAN tests it raised four astatides' formation energies by 0.2 eV per At atom, lowered KAtF₄'s by as much, and narrowed the astatides' gaps by up to 0.9 eV."], "structure": {"cell": {"a": 10.293, "c": 4.139}, "sites": [["Sr", "1a", 0, 0, 0], ["Sr", "3j", 0.3978, 0.0823, 0], ["Sr", "3k", 0.0923, 0.7148, 0.5], ["H", "3j", 0.1248, 0.2696, 0], ["H", "3j", 0.4197, 0.3566, 0], ["H", "3k", 0.0507, 0.4388, 0.5], ["H", "3k", 0.2078, 0.1003, 0.5], ["At", "1c", "1/3", "2/3", 0], ["At", "1f", "2/3", "1/3", 0.5]], "relaxed_in": "r²SCAN", "starting_structure": "a guess, made by putting other elements into another crystal's structure, with its cell estimated from like compounds, by learned potentials and a fit to DFT's volumes"}, "values": {"band_gap_eV": 4.06, "gap_type": "indirect", "valence_top_at": "M", "conduction_bottom_at": "H", "least_direct_gap_eV": 4.5, "least_direct_gap_at": "near k = (0.25, 0.08, 0)", "band_gap_with_spin_orbit_eV": 3.68, "least_direct_gap_with_spin_orbit_eV": 4.15}, "ground_state": {"method": "r²SCAN", "program": "dft", "energy_above_hull_meV_per_atom": 30, "band_gap_eV": 3.64, "band_gap_with_spin_orbit_eV": 3.33, "magnetic_order": "none"}, "run_times": {"this_property": ["HSE06 single point with band energies, 2 runs (21 atoms): 42 s (16 k-points, bands at 3 k-points) and 56 s (20 k-points, bands at 6 k-points) on 16 vCPUs (Intel Xeon).", "HSE06+SOC single point with band energies (21 atoms, 16 k-points, bands at 3 k-points): 7.6 min on 32 vCPUs (Intel Xeon).", "Together these used 4.5 vCPU-hours."]}}